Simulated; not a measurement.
{"formula": "CdAlSbS", "space_group": "R3m", "property": "Raman spectrum", "method": {"name": "harmonic modes at Γ, from force constants by displacements in r²SCAN+rVV10, and Born charges and Raman tensors by perturbation theory in r²SCAN, with Placzek's formula for a powder's areas at 532 nm and 300 K, off resonance", "program": "The DFT code, with our own scripts for the modes, their symmetries and their areas", "known_error": "In our tests on 40 insulators, half of 110 measured Raman lines were met within 1.4%, and nine in ten within 7%."}, "notes": ["Strongest means of largest area. Widths aren't calculated, and a narrow line may stand taller.", "Only a few kinds of bond are examined in naming a mode's motion, so it may also stretch others.", "The values leave out spin–orbit coupling.", "The remaining notes are on the crystal's structure and ground state.", "Without spin–orbit coupling, a narrow gap in r²SCAN+rVV10 of a compound of Sb, Te, Hg or Tl can be too wide as well as too narrow.", "With spin–orbit coupling a gap in r²SCAN+rVV10 is usually too narrow, so it needn't be nearer the real one than the gap without."], "caution": "Some of these results are doubtful; see the notes after them.", "structure": {"cell": {"a": 4.267, "c": 20.548}, "sites": [["Cd", "3a", 0, 0, 0], ["Al", "3a", 0, 0, 0.4883], ["Sb", "3a", 0, 0, 0.8657], ["S", "3a", 0, 0, 0.3769]], "relaxed_in": "r²SCAN+rVV10", "starting_structure": "a calculated one, made by putting other elements into a structure from the Materials Project or the Crystallography Open Database and relaxing it with the learned potential PET-OMat"}, "values": {"lines_allowed_by_symmetry": 6, "strongest_line_cm-1": null, "strongest_line_percent_of_area": null, "strongest_line_efficiency_1e-9_per_cm_per_sr": null, "total_efficiency_1e-9_per_cm_per_sr": null, "lines": [{"frequency_cm-1": 48, "symmetry": "E", "area_percent_of_strongest": null, "kinetic_energy_and_motion": "Cd 46%, Sb 41%"}, {"frequency_cm-1": 162, "symmetry": "A1", "area_percent_of_strongest": null, "kinetic_energy_and_motion": "Cd 62%, Sb 28%"}, {"frequency_cm-1": 209, "symmetry": "E", "area_percent_of_strongest": null, "kinetic_energy_and_motion": "S 83%, Cd 15%; stretches Cd–S"}, {"frequency_cm-1": 215, "symmetry": "A1", "area_percent_of_strongest": null, "kinetic_energy_and_motion": "S 46%, Sb 31%, Al 23%; shifts AlS groups"}, {"frequency_cm-1": 333, "symmetry": "E", "area_percent_of_strongest": null, "kinetic_energy_and_motion": "Al 83%, Sb 17%; stretches Al–Sb"}, {"frequency_cm-1": 413, "symmetry": "A1", "area_percent_of_strongest": null, "kinetic_energy_and_motion": "Al 64%, S 36%; stretches Al–S"}], "optical_modes_by_where_symmetry_allows_them": {"Raman and infrared": "3A1 + 3E"}, "mean_electronic_permittivity": 7.62}, "ground_state": {"method": "r²SCAN+rVV10", "program": "dft", "energy_above_hull_meV_per_atom": 36, "magnetic_order": "none"}, "notes_on_the_results": {"notes": ["In r²SCAN+rVV10 the least direct gap is only 0.64 eV, under our limit of 0.7 eV, below which a response of third order depends strongly on the gap, and may not be converged. So the lines' areas are unsettled, and nothing that rests on them counts as a value.", "Its lines under 50 cm⁻¹ aren't counted among the strongest, in the shares or in the efficiencies. They lie close to the laser's own line, and their areas go nearly as the inverse square of an unsure frequency. As calculated, and in percent of the strongest line above 50 cm⁻¹, the area is 64 at 48 cm⁻¹.", "By the unsettled areas, the line of largest area above 50 cm⁻¹, at 215 cm⁻¹ and of symmetry A1, has an efficiency of 868 × 10⁻⁹ per cm and steradian, and 30% of the area of all the transverse lines above 50 cm⁻¹. Together, they have 2871 × 10⁻⁹ per cm and steradian.", "The line at 162 cm⁻¹ is 89% as strong as the strongest, so a small error could make them change places.", "In the vibration at 215 cm⁻¹, with the largest move of an atom taken as 0.1 Å, the first-order changes of length include +0.02 Å for Al–S (2.29 Å long), −0.03 Å for Cd–S (2.62 Å long), +0.04 Å for Al–Sb (2.62 Å long) and −0.04 Å for Cd–Sb (2.76 Å long).", "With a least direct gap of only 0.64 eV in r²SCAN+rVV10, the Raman strengths are rough, and in our test a gap of 1.2 eV gave ZnO the wrong strongest line. They grow fast as a gap narrows, so any error in the gap shows in them, and a laser of 2.33 eV that is near the real gap, or above it, gives other strengths, by resonance.", "Polar modes are given at their transverse frequencies, with only the Raman area that is scattered within about 15 cm⁻¹ of those. Their longitudinal and oblique waves scatter at other frequencies, up to 447 cm⁻¹, and are left out of the lines, the total and the shares.", "A separate calculation of its harmonic spectrum, by frozen waves, found no imaginary mode at its own wavevectors."]}, "run_times": {"this_property": ["r²SCAN+rVV10 finite-difference Γ-point phonons with their ground state (4 atoms, 392 k-points): 38 s on 4 vCPUs (AMD EPYC 9R45).", "r²SCAN DFPT permittivity and Born charges with their ground state (4 atoms, 392 k-points, further k-points of its own for the field's response): 1.9 min on 4 vCPUs (Intel Xeon 6975P-C).", "r²SCAN DFPT Raman tensors and χ⁽²⁾ with their ground state (4 atoms, 6×6×6 k-mesh, 14×14×14 k-mesh for the density and further k-points of its own for the field's response): 6.7 min on 16 vCPUs (AMD EPYC).", "Together these used 2.0 vCPU-hours."]}}